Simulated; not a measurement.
{"formula": "Sr2PdPt4Sb3", "space_group": "P-4m2", "property": "Bader charges", "method": {"name": "r²SCAN, with Bader's analysis of the density", "program": "our DFT code", "known_error": "In our tests on over 100 crystals, our DFT code's and VASP's mean charges of an element differed by 0.01 e in the median, and by about 0.3 e at most, in perchlorates, where our DFT code's match a calculation with all the electrons."}, "notes": ["Sites are numbered by element in the order of the structure's list, and are given only where an element's atoms differ by 0.05 e or more.", "A Bader charge is not an oxidation state: in a salt it's usually smaller, and in an alloy it also counts how the atoms share the space.", "Our own script averages the atoms' charges, and gives any maximum of the density on a bond between two like atoms of a non-metal or metalloid to those atoms.", "Electrons between the atoms, as in an electride, count as an atom's unless the density has a maximum there.", "The values leave out spin–orbit coupling."], "structure": {"cell": {"a": 4.588, "c": 10.632}, "sites": [["Sr", "2g", 0, 0.5, 0.2425], ["Pd", "1a", 0, 0, 0], ["Pt", "1c", 0.5, 0.5, 0.5], ["Pt", "1d", 0, 0, 0.5], ["Pt", "2g", 0, 0.5, 0.8704], ["Sb", "1b", 0.5, 0.5, 0], ["Sb", "2g", 0, 0.5, 0.629]], "relaxed_in": "r²SCAN", "starting_structure": "a calculated one from the Alexandria database"}, "values": {"mean_charges_e": {"Sr": 1.46, "Pd": -0.24, "Pt": -0.95, "Sb": 0.38}, "charges_of_unlike_sites_e": {"Pt1": -0.87, "Pt2": -0.88, "Pt3": -1.03, "Sb1": 0.28, "Sb2": 0.43}, "mean_basin_volumes_Å3": {"Sr": 18.7, "Pd": 19.8, "Pt": 25.0, "Sb": 22.2}}, "ground_state": {"method": "r²SCAN", "program": "our DFT code", "energy_above_hull_meV_per_atom": 24, "magnetic_order": "none"}, "run_times": {"this_property": ["Our DFT code, r²SCAN single point with Bader charges (10 atoms, 384 k-points): 46 s on 4 vCPUs (AMD EPYC)."]}}